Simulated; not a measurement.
{"formula": "Ca3SiO", "space_group": "Imma", "property": "Bader charges", "method": {"name": "r²SCAN, with Bader's analysis of the density", "program": "our DFT code", "known_error": "In our tests on over 100 crystals, our DFT code's and VASP's mean charges of an element differed by 0.01 e in the median, and by about 0.3 e at most, in perchlorates, where our DFT code's match a calculation with all the electrons."}, "notes": ["A Bader charge is not an oxidation state: in a salt it's usually smaller, and in an alloy it also counts how the atoms share the space.", "Our own script averages the atoms' charges, and gives any maximum of the density on a bond between two like atoms of a non-metal or metalloid to those atoms.", "The remaining notes are on the crystal's structure and ground state.", "A measured crystal that otherwise matches it is reported with a distortion to a lower symmetry, which the calculated one lacks."], "caution": "The crystal's structure or ground state is in some doubt; see the notes after the results.", "structure": {"cell": {"a": 6.637, "b": 9.388, "c": 6.66}, "sites": [["Ca", "4e", 0, 0.25, 0.0368], ["Ca", "8g", 0.25, 0.5185, 0.25], ["Si", "4e", 0, 0.25, 0.5011], ["O", "4a", 0, 0, 0]], "relaxed_in": "r²SCAN", "starting_structure": "a calculated one from the Materials Project"}, "values": {"mean_charges_e": {"Ca": 1.37, "Si": -2.55, "O": -1.55}, "mean_basin_volumes_Å3": {"Ca": 14.1, "Si": 46.3, "O": 15.2}}, "ground_state": {"method": "r²SCAN", "program": "our DFT code", "energy_above_hull_meV_per_atom": 0, "magnetic_order": "none"}, "notes_on_the_results": {"notes": ["The remaining notes are on the crystal's structure and ground state.", "In r²SCAN, a gap as narrow as this crystal's is often half the real one, or less."]}, "run_times": {"this_property": ["Our DFT code, r²SCAN single point with Bader charges (10 atoms, 192 k-points): 15 s on 4 vCPUs (Intel Xeon)."]}}